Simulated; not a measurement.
{"formula": "Sr3CaLa2Te6", "space_group": "C2/m", "property": "electric field gradients and quadrupole couplings", "method": {"name": "r²SCAN+rVV10", "program": "dft", "known_error": "In our tests on 74 crystals, 83 quadrupole couplings of various elements lay typically 10% from the measured ones, and within 25% four times in five, though small ones can be far off."}, "notes": ["Spin–orbit coupling is left out, which can move the gradients at and beside Te. In our tests it moved some heavy elements' by next to nothing, and Bi's in Bi₂Se₃ by over half."], "caution": "Some of these results are doubtful; see the notes after them.", "values": {"sites": null}, "structure": {"cell": {"a": 20.179, "b": 4.593, "c": 9.28, "beta": 103.77}, "sites": [["Sr", "2a", 0, 0, 0], ["Sr", "4i", 0.3333, 0, 0.664], ["Ca", "2c", 0, 0, 0.5], ["La", "4i", 0.332, 0, 0.1617], ["Te", "4i", 0.1638, 0, 0.5873], ["Te", "4i", 0.1667, 0, 0.0845], ["Te", "4i", 0.4982, 0, 0.2585]], "relaxed_in": "r²SCAN+rVV10", "starting_structure": "a calculated one from the Alexandria database"}, "ground_state": {"method": "r²SCAN+rVV10", "program": "dft", "energy_above_hull_meV_per_atom": 37, "magnetic_order": "none"}, "notes_on_the_results": {"notes": ["The gradients are for atoms at rest. Vzz is the tensor's principal value of largest size, in 10²¹ V/m², and η its asymmetry. C_Q is the size of eQVzz/h, for ¹³⁹La, which has spin 7/2 and Q = +206 mb (Stone, IAEA, INDC(NDS)-0833, 2021). A site's number counts its element's sites in the structure's order. None is given as a value, since a gradient at La didn't settle.", "The gradient at La didn't settle, since its Vzz of about −0.36 changes by 0.17 on a coarser mesh of k-points.", "Vzz at other sites: Sr1 +0.43, Sr2 −0.36 (with η = 0.90, so of unsure sign), Ca +0.19, Te1 +0.95, Te2 +0.09 (with η = 0.81, so of unsure sign), Te3 −0.95. Vzz at Te2 is unsure, since it changes much with the k-points.", "At another element's site that isn't called unsure, a coarser mesh of k-points may change the gradient by up to a quarter, or by 0.04 × 10²¹ V/m² where it is small."]}, "run_times": {"this_property": ["r²SCAN+rVV10 single point with electric field gradients, 2 runs (12 atoms): 21 s (240 k-points) and 37 s (525 k-points) on 16 vCPUs (AMD EPYC)."]}}